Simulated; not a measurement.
{"formula": "Ge3As2Te6", "space_group": "R-3m", "property": "one free layer's structure and bands, and the energy to peel it off the crystal", "method": {"name": "r²SCAN+rVV10, with HSE06 for the gap that is marked so", "program": "dft", "known_error": "In our tests its exfoliation energies lay within the wide scatter of measurements for three crystals and 35% under the one measurement for a fourth, the gaps of 11 monolayers were on average a fifth narrower than tunnelling spectra give on a substrate (which itself narrows them), and the ionisation energies of three dichalcogenides were within 0.15 eV of the usual values on a substrate, so that with the narrow gaps their affinities came out 0.4 to 0.6 eV too large, while wide-gap BN's ionisation energy was 1.5 eV too small. Those tests were all without HSE06."}, "notes": ["The layer's other figures leave out spin–orbit coupling.", "The shortest contact between the crystal's layers is Te–Te.", "The layer was relaxed with about 14 Å of vacuum between its images, keeping its symmetry, and wasn't tested for distortions or unstable vibrations. Its cell is converged to about 0.3% by its stress, with any steps made between relaxations in fixed cells.", "The space group and the ground state are the bulk crystal's, as are the sizes of the errors in the later notes, though their warnings about the method hold for the layer too.", "The remaining notes are on the crystal's structure and ground state.", "The ground state's two gaps alone don't show whether spin–orbit coupling has inverted the bands.", "With spin–orbit coupling a gap in r²SCAN+rVV10 is usually too narrow, unless the bands are inverted, so it needn't be nearer the real one than the gap without."], "caution": "Some of these results are doubtful; see the notes after them.", "structure": {"free_layer": {"layer_group_in_its_standard_setting": "p-3m1", "cell": {"a": 4.117, "b": 4.117, "gamma": 120.0}, "columns": ["element", "x", "y", "height_Å"], "atoms": [["Ge", 0.3333, 0.6667, -3.519], ["Ge", 0.0, 0.0, 0.0], ["Ge", 0.6667, 0.3333, 3.519], ["As", 0.6667, 0.3333, -7.086], ["As", 0.3333, 0.6667, 7.086], ["Te", 0.3333, 0.6667, -8.607], ["Te", 0.0, 0.0, -5.22], ["Te", 0.6667, 0.3333, -1.739], ["Te", 0.3333, 0.6667, 1.739], ["Te", 0.0, 0.0, 5.22], ["Te", 0.6667, 0.3333, 8.607]], "relaxed_in": "r²SCAN+rVV10"}, "bulk_crystal": {"cell": {"a": 4.131, "c": 60.533}, "sites": [["Ge", "3a", 0, 0, 0], ["Ge", "6c", 0, 0, 0.2755], ["As", "6c", 0, 0, 0.4498], ["Te", "6c", 0, 0, 0.0859], ["Te", "6c", 0, 0, 0.1916], ["Te", "6c", 0, 0, 0.362]], "relaxed_in": "r²SCAN+rVV10", "starting_structure": "a calculated one from the Materials Project"}}, "values": {"exfoliation_energy_meV_per_Å2": 20.7, "exfoliation_energy_meV_per_atom": 28, "layer_band_gap_eV": 0.29, "layer_gap_is_direct": false, "layer_least_direct_gap_eV": 0.41, "layer_valence_top_at": "a point near Γ", "layer_conduction_bottom_at": "a point 0.1 of the way from Γ to K", "layer_band_gap_hse06_eV": 0.46, "layer_band_gap_with_spin_orbit_eV": 0.18, "layer_ionisation_energy_eV": 4.56, "layer_electron_affinity_eV": 4.27, "layer_magnetic_order": "none", "layer_thickness_between_outermost_nuclei_Å": 17.21, "layer_strain_when_freed_percent": -0.3, "layer_spacing_in_the_crystal_Å": 20.18, "shortest_contact_between_layers_Å": 3.84}, "ground_state": {"method": "r²SCAN+rVV10", "program": "dft", "energy_above_hull_meV_per_atom": 33, "magnetic_order": "none"}, "notes_on_the_results": {"notes": ["Where the edges lie is less sure than the gap, since other valleys may come close.", "In HSE06, by the DFT code, at the same positions and without spin–orbit coupling, the layer's gap is 0.46 eV, indirect by 0.12 eV. The crystal's gap in HSE06 is 0.40 eV.", "In the DFT code's r²SCAN+rVV10, the layer's gap is 0.18 eV with spin–orbit coupling and 0.29 eV without. The gaps alone don't show whether it has inverted the bands.", "The remaining notes are on the crystal's structure and ground state.", "In r²SCAN+rVV10, a gap as narrow as this crystal's is often half the real one, or less."]}, "run_times": {"this_property": ["r²SCAN+rVV10 single point, 7 runs (11 atoms): from 15 s to 25 s (both of those: 128 k-points) on 4 vCPUs (AMD EPYC), summing to 2.2 min.", "r²SCAN+rVV10 single point (11 atoms, 128 k-points): 22 s on 16 vCPUs (AMD EPYC).", "r²SCAN+rVV10 relaxation in a fixed cell, 3 runs (11 atoms, 64 k-points, cell with vacuum): from 15 s to 40 s (both of those: 3 steps) on 16 vCPUs (AMD EPYC), summing to 72 s.", "r²SCAN+rVV10 single point with band energies, 10 runs (11 atoms, 64 k-points, cell with vacuum): from 9 s (bands at 52 k-points) to 20 s (bands at 41 k-points) on 16 vCPUs, summing to 2.0 min.", "r²SCAN+rVV10 single point with band energies, 2 runs (11 atoms, 64 k-points, bands at 15 k-points, cell with vacuum): 23 s each on 4 vCPUs (AMD EPYC).", "HSE06 single point with band energies, 6 runs (11 atoms, 49 k-points): from 64 s (bands at 3 k-points) to 7.4 min (bands at 14 k-points, cell with vacuum) on 16 vCPUs (AMD EPYC), summing to 23 min.", "r²SCAN+rVV10+SOC single point with band energies, 2 runs (11 atoms, 36 k-points, cell with vacuum): 43 s (bands at 12 k-points) and 2.0 min (with a search for the band edges) on 16 vCPUs (AMD EPYC).", "Together these used 8.0 vCPU-hours."]}}